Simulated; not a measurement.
{"formula": "Hf2AuZn2", "space_group": "P4/mbm", "property": "Mössbauer parameters", "of": {"nucleus": "197Au"}, "method": {"name": "r²SCAN", "program": "dft", "known_error": "Those of linear gold(I) were 11 to 38% too small, and those of square-planar gold(III) up to 1.9 mm/s off, most of all where the measured one is near zero."}, "notes": ["Spin–orbit coupling is left out, which can move the gradients at and beside Hf and Au. In our tests it moved some heavy elements' by next to nothing, and Bi's in Bi₂Se₃ by over half.", "The line was fitted to shifts from −1.47 to +2.45 mm/s, so one outside that range may be further off."], "structure": {"cell": {"a": 6.639, "c": 3.969}, "sites": [["Hf", "4g", 0.1697, 0.6697, 0], ["Au", "2b", 0, 0, 0.5], ["Zn", "4h", 0.3704, 0.8704, 0.5]], "relaxed_in": "r²SCAN", "starting_structure": "a calculated one from the Alexandria database"}, "values": {"sites": {"Au": {"isomer_shift_mm_per_s": null, "quadrupole_splitting_mm_per_s": 1.68, "Vzz_1e21_V_per_m2": 15.9, "asymmetry": 0, "Vzz_axis": "along c"}}}, "ground_state": {"method": "r²SCAN", "program": "dft", "energy_above_hull_meV_per_atom": 29, "magnetic_order": "none"}, "notes_on_the_results": {"notes": ["The parameters are for atoms at rest. Velocities are for the γ ray of 77.3 keV. The splitting has the sign of eQVzz, for the ground level's tabulated quadrupole moment Q of +547 mb (Stone, IAEA, INDC(NDS)-0833, 2021).", "At Au the isomer shift comes out as +3.17 mm/s.", "By Löwdin's projections in the DFT code, Au's d orbitals hold 9.57 electrons, and dxy + dx²−y² − (dxz + dyz)/2 − dz² is −0.03, with z along the axis of Vzz. These counts move charge from anions to cations, so they compare only between sites with like neighbours, and to about 0.03 electron. A positive imbalance makes Vzz more positive, but uneven p orbitals, which aren't counted, often outweigh it.", "The isomer shift is against a source in Pt, from the density at the nucleus by a straight line that is fitted to the measured shifts of 12 sites. It misses those by nearly a fifth of their range, so the shift isn't given as a value."]}, "run_times": {"this_property": ["r²SCAN single point with electric field gradients (10 atoms, 2,268 k-points): 56 s on 4 vCPUs (Intel Xeon).", "r²SCAN single point with electric field gradients on a coarser k-mesh as a check (10 atoms, 1,078 k-points): 64 s on 4 vCPUs (Intel Xeon).", "r²SCAN single point (10 atoms, 504 k-points): 48 s on 4 vCPUs (Intel Xeon).", "Together these used 11 vCPU-minutes."]}}